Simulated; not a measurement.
{"fragment": "SiClOC(CH3)(CHC(CH3)(O))", "formula": "SiC5H7O2Cl", "face": "CsCl-type RuSi(110)", "about": "Part of a network of reactions for the thermal atomic layer deposition of RuSi on itself. The slab was cut from the crystal at rev-vdW-DF2's lattice (a = 2.931 Å), and is 6.3 Å thick, with its lowest 50% of atoms held and Ru and Si outermost. In rev-vdW-DF2 it had the lowest surface energy of 8 endings of 5 low-index faces that aren't polar, each in its smallest cell, at chemical potentials midway between those of the film's equilibria with its two neighbouring solids. In rev-vdW-DF2's tests of this slab with Cl, CO and an adatom, a finer k-mesh than the energies' moved an energy of adsorption by up to 0.03 eV (1.5%), a wider cell (where the site was the same) by 0.02 eV (1.1%), and more held layers by 0.04 eV (2.2%), where the percentages are of those energies' mean size. The film is taken to be this form of the crystal, though it may grow in another, or be amorphous.", "method": "Plane-wave PAW DFT. rev-vdW-DF2 made the structures and vibrations, from starts that learned potentials proposed, and r²SCAN+rVV10, optB88-vdW and RPBE are single points on those structures. optB88-vdW is close kin to rev-vdW-DF2, so their agreement shows little, and RPBE has no dispersion, so it binds large fragments too weakly. A star marks what is adsorbed. Each fragment is alone in its cell on a clean face, where a film that grows is crowded and rough. Energies are electronic, with no zero-point energy unless they say so. The slab is Ru32Si32, with its lowest 32 atoms held, in a cell of 0.97 nm² by 25 Å, with a dipole correction. Its k-mesh is 2×2 shifted for structures and 3×3 for energies, which are extrapolated from a Gaussian smearing of 0.2 eV. Each energy had a search for lower electronic states. rev-vdW-DF2's also tested for a magnet, and the other methods have spin only where it found one. Free molecules and solids were relaxed in rev-vdW-DF2 too, in cells and meshes of their own, and each method has one cutoff for them and the slab. Atoms count as bonded within 1.22 times the sum of their covalent radii plus 0.1 Å, and hollows of different stacking aren't told apart. Wavenumbers are with the slab held still, so by the reduced mass the stretch of a bond to one of its atoms is too low, by up to about half where that atom is much the lighter.", "search": "The learned potential PET-MAD relaxed 64 starts, which were made by docking it at random sites. It then tried 32 changes to the lowest. Another learned potential relaxed 96 more starts. DFT relaxed 5 of the proposed structures.", "known_errors": ["Against 9 binding energies of H, O and small molecules on Ru, Rh and Ir, derived from measurements, the mean absolute error was 0.33 eV (29% of the mean size) in rev-vdW-DF2, 0.49 (43%) in r²SCAN+rVV10, 0.33 (29%) in optB88-vdW and 0.29 (25%) in RPBE. In rev-vdW-DF2, all of them were too strong. RPBE's error is mostly that of NH₃ and two alkanes, which it binds too weakly or not at all. In rev-vdW-DF2, 7 differences between them of over 0.2 eV (0.61 on average) were 25% off, and 100% had the right sign. So rev-vdW-DF2 missed our pass mark (0.2 eV and 25%, with differences under 50% off and 85% right in sign). Trends between faces are barely tested. No measured case had a halogen, a precursor or a large ligand, or was on Mo or a compound.", "A random 75 early fragments were searched again, about three times as hard and from another seed. In rev-vdW-DF2 that found a state over 0.1 eV lower (3% of a mean formation energy) in 6 of them, by at most 0.8 eV. The larger ones among them had had about 50 to 65 starts on PET-MAD, where later ones have 112."], "first_starts_that_became_something_else_on_PET-MAD": {"cyclo[C(CH3)CHC(CH3)OSiClO]*": 10, "cyclo[C(CH3)(O)CHC(CH3)OSiCl]*": 1, "cyclo[C(CH3)(CHC(CH3)(O))OSiCl]*": 1, "[CH3][C]1[CH][C]2([CH3])[O][Si]2[O]1* + Cl*": 1, "others": 1}, "formation_energy_eV": {"reaction": "5 CH4(g) + 2 H2O(g) + SiH4(g) + HCl(g) → SiClOC(CH3)(CHC(CH3)(O))* + 11 H2(g)", "rev-vdW-DF2": 2.39, "r²SCAN+rVV10": 3.03, "optB88-vdW": 2.28, "RPBE": 5.41, "range": "3.13 eV, 95% of their mean size (0.75 eV without RPBE)", "signs": "agree"}, "in_rev-vdW-DF2": {"bonded": "C to 1 Ru (×2); O to 1 Si; Si to 2 Ru and 1 Si", "bonds_to_the_slab_Å": {"C5–Ru(s)": [2.25], "O6–Si(s)": [1.7], "C7–Ru(s)": [2.34], "Si15–Ru(s)": [2.38, 2.41], "Si15–Si(s)": [2.74]}, "own_bonds_Å": {"C1–C5": 1.52, "C5–O6": 1.44, "C5–C7": 1.51, "C7–C9": 1.4, "C9–C10": 1.49, "C9–O14": 1.33, "O14–Si15": 1.74, "Si15–Cl16": 2.09}, "bader_charge_e": -0.7, "bader_charges_e": {"C1": 0.04, "C5": 0.32, "O6": -1.28, "C7": -0.1, "C9": 0.59, "C10": 0.02, "O14": -1.35, "Si15": 1.61, "Cl16": -0.74}, "work_function_eV": {"clean": 5.14, "with_it": 4.73}, "d_band_centre_of_the_bonded_atoms_when_clean_eV": -1.33, "largest_move_of_a_slab_atom_Å": 0.35, "poses_and_their_eV_above_it_on_the_structures_mesh": [["C to 1 Ru (×2); O to 1 Si; Si to 2 Ru and 1 Si", 0.0], ["O to 1 Ru; C to 1 Ru; Si to 2 Ru and 1 Si", 0.08], ["O to 1 Si; C to 1 Ru (×2); Si to 2 Ru and 1 Si", 0.11], ["O to 1 Si; C to 1 Ru; C to 1 Si; Si to 2 Ru and 2 Si", 0.25]], "structure_Å": "C1 0.00 0.00 3.12; H2 -0.03 0.53 4.09; H3 0.76 -0.79 3.17; H4 -0.98 -0.46 2.95; C5 0.32 1.00 2.02; O6 -0.71 2.00 1.96; C7 1.60 1.78 2.20; H8 1.42 2.80 2.59; C9 2.84 1.26 2.59; C10 3.89 2.08 3.27; H11 3.92 1.78 4.33; H12 4.89 1.86 2.86; H13 3.69 3.15 3.20; O14 3.06 -0.05 2.52; Si15 4.33 -1.01 1.82; Cl16 5.28 -1.71 3.54; Ru(s) 0.31 0.07 -0.04; Si(s) -0.68 2.46 0.32; Ru(s) 2.03 2.37 -0.02; Si(s) 2.78 -0.02 -0.21; Ru(s) 5.37 -0.01 -0.08; Ru(s) 3.68 -2.38 -0.05"}, "run_times": ["a search for a fragment's poses with the learned potential PET-MAD (80 atoms): 270 s on 16 vCPUs (AMD EPYC).", "relaxations with a learned potential, and not DFT (80 atoms): 32 s on one shared H100.", "rev-vdW-DF2 relaxation of a slab, 6 runs (64 to 80 atoms): 22 to 184 s each on 16 vCPUs (AMD EPYC).", "rev-vdW-DF2 single point on a slab, with a search for lower electronic states, 4 runs (64 to 80 atoms): 13 to 766 s each on 16 vCPUs (AMD EPYC, Intel Xeon).", "r²SCAN+rVV10 single point on a slab, with a search for lower electronic states, 2 runs (64 to 80 atoms): 79 to 86 s each on 16 vCPUs (AMD EPYC).", "optB88-vdW single point on a slab, with a search for lower electronic states, 2 runs (64 to 80 atoms): 22 to 35 s each on 16 vCPUs (AMD EPYC).", "RPBE single point on a slab, with a search for lower electronic states, 2 runs (64 to 80 atoms): 19 to 24 s each on 16 vCPUs (AMD EPYC).", "rev-vdW-DF2 force constants of an adsorbate by finite differences in the DFT code, 3 runs (80 atoms): 306 to 913 s each on 16 vCPUs (AMD EPYC, Intel Xeon)."]}